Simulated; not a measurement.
{"series": "The hops that limit the travel of guests between the sites in zinc-blende CdTe, at the charge +1", "what_changes": "the guest", "about": "These values are gathered from the members' own records, and the series may have further members that aren't given here. A pair of members is compared in the methods that have both. The methods disagree on it if two put it in opposite orders, each by more than any stated margin, and it's otherwise too close to tell if one is within that margin. Signs are counted likewise. A percentage is null where the mean size is within the margin. Agreement between methods doesn't show that they're right.", "quantities": [{"quantity": "the migration volume, in Å³", "methods_and_checks": ["Plane-wave PAW DFT, from supercells' stresses, with each method on its own lattice. This kind missed its check against measurements. The main methods missed five measured migration volumes, all small, by 93% of their mean size on average. Only one was in a host with a gap, germanium, where r²SCAN has the right sign but over twice the size. No saddle's anisotropy was checked. A migration volume can depend on the supercell's size, mostly in oxides and Ge. In r²SCAN a larger supercell changed 13 of 77 migration volumes by over 10% and 0.5 Å³, with a median of 19% among those. Ten of them were among the 32 in oxides, and two among the five in Ge."], "members": [{"member": "an interstitial Ag", "r²SCAN": -3.4, "HSE06": -4.0, "PBEsol": -3.0}, {"member": "an interstitial Al", "note": "In its lowest form the added Al has taken a site of Cd, and the atom between the sites is the Cd that it ousted.", "r²SCAN": 16.8, "PBEsol": 13.8, "DD-r²SCAN": 17.1}, {"member": "an interstitial As", "r²SCAN": -0.3, "HSE06": -1.0, "DD-r²SCAN": 0.7}, {"member": "an interstitial Au", "r²SCAN": -4.6, "HSE06": -5.8, "PBEsol": -6.4}, {"member": "an interstitial B", "r²SCAN": 21.2, "HSE06": 22.7, "PBEsol": 21.0}, {"member": "an interstitial Br", "note": "The atom that moves most is Te.", "r²SCAN": 2.8, "HSE06": 2.5, "PBEsol": 5.0}, {"member": "an interstitial Cl", "r²SCAN": 4.9, "HSE06": 3.6, "DD-r²SCAN": 4.0}, {"member": "an interstitial Cu", "r²SCAN": -2.5, "HSE06": -4.2, "PBEsol": -4.0}, {"member": "an interstitial H", "r²SCAN": -11.3, "HSE06": -11.7, "PBEsol": -10.8}, {"member": "an interstitial In", "r²SCAN": 6.2, "HSE06": 7.0, "PBEsol": 5.2}, {"member": "an interstitial K", "r²SCAN": 8.4, "HSE06": 10.7, "DD-r²SCAN": 9.0}, {"member": "an interstitial Li", "r²SCAN": 1.1, "HSE06": 0.8, "PBEsol": 1.6}, {"member": "an interstitial Mo", "r²SCAN": -1.7, "HSE06": -2.5, "PBEsol": -0.7}, {"member": "an interstitial N", "r²SCAN": 1.1, "HSE06": 0.9, "PBEsol": 1.8}, {"member": "an interstitial Na", "r²SCAN": 8.5, "HSE06": 8.8, "PBEsol": 7.5}, {"member": "an interstitial P", "r²SCAN": 2.5, "HSE06": 2.6, "DD-r²SCAN": 3.8}], "agreement": {"margin": 0.7, "all methods": {"on_each_member's_sign": {"agree": 14, "disagree": 0, "too_close_to_tell": 2}, "on_each_pair's_order": {"agree": 114, "disagree": 1, "too_close_to_tell": 5}}, "HSE06 against r²SCAN": {"on_each_member's_sign": {"agree": 14, "disagree": 0, "too_close_to_tell": 1}, "on_each_pair's_order": {"agree": 101, "disagree": 0, "too_close_to_tell": 4}, "mean_difference": -0.167, "mean_absolute_difference_as_percent_of_the_mean_size": 15.5, "mean_absolute_difference_in_changes_between_members_as_percent_of_their_mean_size": 14.6}, "PBEsol against r²SCAN": {"on_each_member's_sign": {"agree": 11, "disagree": 0, "too_close_to_tell": 1}, "on_each_pair's_order": {"agree": 63, "disagree": 1, "too_close_to_tell": 2}, "mean_difference": -0.267, "mean_absolute_difference_as_percent_of_the_mean_size": 17.0, "mean_absolute_difference_in_changes_between_members_as_percent_of_their_mean_size": 16.0}, "DD-r²SCAN against r²SCAN": {"on_each_member's_sign": {"agree": 4, "disagree": 0, "too_close_to_tell": 1}, "on_each_pair's_order": {"agree": 9, "disagree": 0, "too_close_to_tell": 1}, "mean_difference": 0.46, "mean_absolute_difference_as_percent_of_the_mean_size": 12.5, "mean_absolute_difference_in_changes_between_members_as_percent_of_their_mean_size": 12.7}}}]}